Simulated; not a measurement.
{"formula": "Hg2W2O7", "space_group": "P2/c", "property": "electric field gradients and quadrupole couplings", "method": {"name": "r²SCAN", "program": "dft", "known_error": "These runs use's own PAW data, which differ from the ground state's."}, "notes": ["The gradients are for atoms at rest. Vzz is the tensor's principal value of largest size. A coupling is the size of eQVzz/h, for the isotope's tabulated quadrupole moment Q (Stone, IAEA, INDC(NDS)-0833, 2021). A site's number counts its element's sites in the structure's order.", "Spin–orbit coupling is left out, which can move the gradients at and beside Hg and W. In our tests it moved some heavy elements' by next to nothing, and Bi's in Bi₂Se₃ by over half.", "We haven't compared a gradient at Hg and W with measurement, so the known error doesn't cover it.", "The remaining notes are on the crystal's structure and ground state.", "The gap in r²SCAN is typically 20 to 30% too narrow, by our tests."], "caution": "Some of these results are doubtful; see the notes after them.", "values": {"sites": {"Hg": {"Vzz_1e21_V_per_m2": -57.0, "asymmetry": 0.15, "Vzz_axis": "towards a neighbouring O", "isotope": "201Hg", "quadrupole_coupling_size_MHz": 534, "highest_NQR_line_MHz": 268}, "W": {"Vzz_1e21_V_per_m2": 12.5, "asymmetry": 0.43}, "O1": {"Vzz_1e21_V_per_m2": 5.97, "asymmetry": 0.12, "isotope": "17O", "quadrupole_coupling_size_MHz": 3.7, "highest_NQR_line_MHz": 1.11}, "O2": {"Vzz_1e21_V_per_m2": -2.95, "asymmetry": 0.73, "isotope": "17O", "quadrupole_coupling_size_MHz": 1.83, "highest_NQR_line_MHz": 0.505}, "O3": {"Vzz_1e21_V_per_m2": 3.24, "asymmetry": 0.84, "isotope": "17O", "quadrupole_coupling_size_MHz": 2.01, "highest_NQR_line_MHz": 0.545}, "O4": {"Vzz_1e21_V_per_m2": 6.15, "asymmetry": 0.73, "isotope": "17O", "quadrupole_coupling_size_MHz": 3.8, "highest_NQR_line_MHz": 1.05}}}, "structure": {"cell": {"a": 6.129, "b": 3.86, "c": 14.559, "beta": 104.57}, "sites": [["Hg", "4g", 0.1474, 0.1637, 0.062], ["W", "4g", 0.3098, 0.4952, 0.8144], ["O", "2e", 0, 0.4529, 0.25], ["O", "4g", 0.294, 0.4667, 0.4307], ["O", "4g", 0.3087, 0.0325, 0.8006], ["O", "4g", 0.3687, 0.4595, 0.1686]], "relaxed_in": "r²SCAN", "starting_structure": "a calculated one from the Materials Project"}, "ground_state": {"method": "r²SCAN", "program": "dft", "energy_above_hull_meV_per_atom": 0, "magnetic_order": "none"}, "notes_on_the_results": {"notes": ["Among the atoms of Hg, Vzz lies along 2 different directions.", "Where the asymmetry is near 1, Vzz's sign and axis say little."]}, "run_times": {"this_property": ["r²SCAN single point with electric field gradients (22 atoms, 120 k-points): 51 s on 4 vCPUs (Intel Xeon)."]}}